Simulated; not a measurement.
{"formula": "Ba3HfF10", "space_group": "Cmcm", "property": "point defect", "of": {"defect": "O on F's site", "site": ["F", "8g", 0.1621, 0.5961, 0.25]}, "method": {"name": "HSE06 supercell at one k-point, with the atoms held where r²SCAN left them after a search in PBEsol, and corrected for its size", "program": "VASP 6.6.1, with our DFT code for the band gap and the permittivities, and pydefect 0.10.1 for the correction"}, "notes": ["Only the nearest neighbours are listed, so longer bonds may be left out.", "The remaining notes are on the crystal's structure and ground state.", "The gap of a halide in r²SCAN is typically 25 to 35% too narrow, by our tests."], "caution": "Some of these results are doubtful; see the notes after them.", "values": {"host_band_gap_eV": 8.95, "stable_charges": [2, 1, 0, -1], "transition_levels": [{"charges": "+2/+1", "above_valence_band_eV": 1.23, "below_conduction_band_eV": 7.72}, {"charges": "+1/0", "above_valence_band_eV": 2.31, "below_conduction_band_eV": 6.65}, {"charges": "0/-1", "above_valence_band_eV": 4.11, "below_conduction_band_eV": 4.85}]}, "structure": {"cell": {"a": 10.964, "b": 13.302, "c": 6.084}, "sites": [["Ba", "4c", 0, 0.1117, 0.25], ["Ba", "8g", 0.2133, 0.3884, 0.25], ["Hf", "4c", 0, 0.68, 0.25], ["F", "8e", 0.1387, 0, 0], ["F", "8f", 0, 0.3976, 0.0394], ["F", "8g", 0.1621, 0.5961, 0.25], ["F", "16h", 0.1165, 0.2315, 0.5412]], "relaxed_in": "r²SCAN", "starting_structure": "a guess, made by putting other elements into another crystal's structure, and relaxing or resizing it with learned potentials"}, "ground_state": {"method": "r²SCAN", "program": "our DFT code", "energy_above_hull_meV_per_atom": 4, "magnetic_order": "none"}, "notes_on_the_results": {"notes": ["Charges from +3 to −1 were calculated, in a supercell of 56 atoms whose images lie 10.6 Å apart. There, at one mean-value k-point, away from Γ, VASP relaxed 17 defect structures with PBEsol, and then, with r²SCAN, the best at each charge that the defect held. A relaxation stops, often at its first step in the second functional, once it is predicted to gain under 4 meV more in the first or 8 meV in the second, and that gain is counted. One that runs out of steps may have up to 50 meV left. The size correction (after Kumagai and Oba) uses a static permittivity of 8.1 to 13.9 by axis. Of three sites it is on the one that is lowest at a charge of −1, by 0.04 and 0.53 eV in PBEsol. Its other charges were started only there, and on another site its levels may differ. Of the four sites that F has, only three were calculated.", "VASP then ran HSE06 on five of the defect's structures and on the perfect cell, with the atoms held. Those are the states that were stable in r²SCAN or might become so, and the hybrid hasn't tested any other charge. The valence-band top is the perfect cell's highest level, moved by r²SCAN's step from its k-point to the true top, and the gap of 9.0 eV is HSE06's by our DFT code. These values leave out spin–orbit coupling, which hardly changes the ground state's gap.", "As the Fermi level rises through the gap, the defect's charge goes from +2 to +1, then 0, then −1. (+2/+1) lies 1.23 eV above the valence-band top and 7.72 eV below the conduction-band bottom. (+1/0) lies 2.31 eV above the valence-band top and 6.65 eV below the conduction-band bottom. (0/−1) lies 4.11 eV above the valence-band top and 4.85 eV below the conduction-band bottom.", "Counting from the valence-band top, the study from r²SCAN's energies, in the same gap, has (+3/+2) at 0.13 eV; (+2/+1) at 1.31 eV; (+1/0) at 2.13 eV; (0/−1) at 4.05 eV.", "At a charge of −1, it has 1 Hf at 1.92 Å, 2 F at 2.60 Å and 1 Ba at 2.63 Å, where F had 1 Hf at 2.10 Å, 2 F at 2.50 Å and 1 Ba at 2.82 Å. At a charge of 0, with one unpaired electron and 87% of the atoms' spin on one O, it has 1 Hf at 2.10 Å, 2 F at 2.23 to 2.62 Å and 2 Ba at 2.80 to 2.90 Å, where F had 1 Hf at 2.10 Å, 2 F at 2.50 Å and 2 Ba at 2.82 to 3.10 Å, and lies 0.3 Å off the site. At a charge of +1, it has 2 F at 1.49 to 2.60 Å, 1 Hf at 2.11 Å and 1 Ba at 2.84 Å, where F had 1 Hf at 2.10 Å, 2 F at 2.50 Å and 1 Ba at 2.82 Å, and lies 0.8 Å off the site. At a charge of +2, with one unpaired electron and 70% of the atoms' spin on one O, it has 2 F at 1.42 to 2.58 Å and 1 Ba at 2.81 Å, where F had 1 Hf at 2.10 Å, 2 F at 2.50 Å and 1 Ba at 2.82 Å (of which 1 Hf is now 3.68 Å away and 1 F is now 4.19 Å away), and lies 1.7 Å off the site, and 4 F atoms have moved 1.2 to 1.5 Å off their sites.", "At a charge of +3, HSE06 leaves a force of 1.2 eV/Å, net of any in the perfect cell, on an atom of a localised state that misses being stable by 0.07 eV, so that state might gain up to some tenths of an eV by relaxing.", "In the study in r²SCAN, the last hole at a charge of +2 is bound hardly more deeply, if at all, than one that traps itself in the perfect crystal, which gains 1.91 eV with its self-interaction avoided. So it may belong or pass to the host, and that charge may not be stable. HSE06 often makes so wide a gap too narrow, by a few tenths of an eV or, in the widest, by over 2 eV, so levels may lie further from one edge or both than is given, and one just inside the true gap may be missed."], "on_the_method": {"known_error": "Only two deep acceptors' levels were checked, which were 0.06 and 0.13 eV deeper than measured."}}, "run_times": {"this_property": ["Our DFT code, r²SCAN single point (28 atoms, 24 k-points): 13 s on 4 vCPUs (AMD EPYC).", "Our DFT code, HSE06 single point with band energies (28 atoms, 3×3×3 k-mesh, bands at 1 k-point): 2.8 min on 16 vCPUs (AMD EPYC).", "Our DFT code, r²SCAN single point with band energies (28 atoms, 54 k-points, bands at 4 k-points): 26 s on 4 vCPUs (AMD EPYC).", "Our DFT code, r²SCAN DFPT Γ-point phonons, permittivity and Born charges with their ground state (28 atoms, 24 k-points, further k-points of its own for the field's response): 64 s on 16 vCPUs (AMD EPYC).", "pydefect, finite-size charge corrections, 22 runs: 2 to 3 s each on 4 vCPUs (AMD EPYC), summing to 54 s.", "Its runs, timed or not, include those on the perfect crystal, and the semilocal search for the defect's structures."]}}